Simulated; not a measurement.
{"formula": "Li4Sr3As2P2", "space_group": "Immm", "property": "electric field gradients and quadrupole couplings", "method": {"name": "r²SCAN", "program": "dft", "known_error": "In our tests on 74 crystals, 83 quadrupole couplings of various elements lay typically 10% from the measured ones, and within 25% four times in five, though small ones can be far off."}, "notes": ["The gradients are for atoms at rest. Vzz is the tensor's principal value of largest size. A coupling is the size of eQVzz/h, for the isotope's tabulated quadrupole moment Q (Stone, IAEA, INDC(NDS)-0833, 2021). A site's number counts its element's sites in the structure's order."], "caution": "Some of these results are doubtful; see the notes after them.", "values": {"sites": {"Li": {"Vzz_1e21_V_per_m2": 0.047, "asymmetry": 0.97, "isotope": "7Li", "quadrupole_coupling_size_MHz": 0.045, "highest_NQR_line_MHz": 0.026}, "Sr1": {"Vzz_1e21_V_per_m2": 6.4, "asymmetry": 0.98, "isotope": "87Sr", "quadrupole_coupling_size_MHz": 47.2, "highest_NQR_line_MHz": 7.22}, "Sr2": {"Vzz_1e21_V_per_m2": 3.47, "asymmetry": 0.48, "isotope": "87Sr", "quadrupole_coupling_size_MHz": 25.6, "highest_NQR_line_MHz": 4.19}, "As": {"Vzz_1e21_V_per_m2": 3.06, "asymmetry": 0.67, "Vzz_axis": "along b", "isotope": "75As", "quadrupole_coupling_size_MHz": 23.0, "highest_NQR_line_MHz": 12.3}, "P": {"Vzz_1e21_V_per_m2": 12.0, "asymmetry": 0.09}}}, "structure": {"cell": {"a": 4.474, "b": 6.884, "c": 14.819}, "sites": [["Li", "8l", 0, 0.3033, 0.3252], ["Sr", "2a", 0, 0, 0], ["Sr", "4j", 0.5, 0, 0.3713], ["As", "4i", 0, 0, 0.2111], ["P", "4h", 0, 0.1659, 0.5]], "relaxed_in": "r²SCAN", "starting_structure": "a calculated one from the Open Quantum Materials Database"}, "ground_state": {"method": "r²SCAN", "program": "dft", "energy_above_hull_meV_per_atom": 0, "magnetic_order": "none"}, "notes_on_the_results": {"notes": ["By Löwdin's projections, As's p orbital along the axis of Vzz holds 1.48 electrons, and the two across it 1.51 each on average. These counts move charge from anions to cations, so they compare only between sites with like neighbours, and to about 0.03 electron. In our tests an imbalance of under 0.2 electron followed the gradient poorly.", "Where the asymmetry is near 1, Vzz's sign and axis say little.", "The remaining notes are on the crystal's structure and ground state.", "In r²SCAN, a gap as narrow as this crystal's is often half the real one, or less."]}, "run_times": {"this_property": ["r²SCAN single point with electric field gradients (11 atoms, 200 k-points): 15 s on 4 vCPUs (Intel Xeon).", "r²SCAN single point (11 atoms, 200 k-points): 20 s on 4 vCPUs (Intel Xeon).", "Together these used 2.3 vCPU-minutes."]}}